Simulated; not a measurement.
{"material": "amorphous C₆₃H₁₈Si₁₃N₆ at 2.643 g/cm³", "family": "covalent amorphous films", "design": {"base": "C", "second": "H", "second_percent": 18, "third": "Si", "third_percent": 13, "fourth": "N", "fourth_percent": 6, "packing": 93}, "nominal_atomic_percent": {"C": 63.0, "H": 18.0, "N": 6.0, "Si": 13.0}, "method": "One cell of this glass, which learned potentials quenched from the melt and DFT then relaxed. One cell's values scatter about the glass's. Springs hindered gas molecules from forming while it was hot, and where there is Si they also hinder any O from bonding to C or H. The density is an input. So fast a quench leaves far more dangling bonds than a real film has, and the composition may really crystallise or unmix. VASP then calculated the cells in r²SCAN+rVV10 at one k-point, without spin. A cell counts as relaxed if no force is over 0.15 eV/Å. A learned potential proposes how the ions follow a strain or a field, and directions in which it slides are pinned. That can leave one cell's modulus a fifth too high. The moduli are Voigt's averages, an upper bound. Neighbours are counted within 0.4 Å of the sum of their covalent radii but not across four-membered rings, and their means are over the atoms other than hydrogen. The mean bond length averages each kind of bond's median, and leaves out bonds to hydrogen. The formation energy is from the elements' crystals and molecules, whose runs had their own cutoff and k-meshes, with no correction. The electrons' responses are plain r²SCAN's. The spectrum is of independent electrons on a finer mesh, with the empty bands raised by HSE06's shift. The index is at 633 nm, from ε∞ in a finite field, with that spectrum's dispersion. A defect's absorption can pull a cell's index below √ε∞.", "check_against_measurements": {"summary": "Against measurements on deposited films, at their measured densities, this method's mean error, and its root-mean-square error in a change, were: Young's modulus 15% high and 31% (9 cases, and 4 with no value); index 31% high and 76% (10 cases, and 7 with no value); dielectric constant κ 4% low and 23% (13 cases, and 1 with no value). Over amorphous materials of all sorts, they were 1% high and 2% for 50 bond lengths, and 1% high and 13% for 53 coordination numbers. The index did no better than predicting no change. No formation energy or thermal conductivity was compared.", "properties": {"Young's modulus": {"bar": "missed, with an error in a change of 31%, against a bar of 22% and 143% for predicting no change", "least_change_taken_as_resolved": "37%"}, "dielectric constant κ": {"bar": "missed, with an error in a change of 23%, against a bar of 15% and 40% for predicting no change", "least_change_taken_as_resolved": "27%"}, "mean bond length": {"bar": "missed, with an error in a change of 2.7% among films, against a bar of 2% and 22% for predicting no change", "least_change_taken_as_resolved": "4%"}, "mean coordination number": {"bar": "missed, with an error in a change of 13% (15% among films), against a bar of 10% and 69% for predicting no change", "least_change_taken_as_resolved": "17%"}}, "failed": {"refractive index": "an error in a change of 76%, against a bar of 3.5% and 18% for predicting no change"}}, "atoms_in_the_cell": {"C": 73, "H": 21, "N": 7, "Si": 15}, "density_g_per_cm3": 2.643, "youngs_modulus_gpa": 286.69, "mean_coordination": 3.526, "mean_bond_length_angstrom": 1.618, "formation_energy_ev_per_atom": 0.231, "pressure_gpa": 8.62, "bulk_modulus_gpa": 201.726, "shear_modulus_gpa": 113.483, "hse06_gap_between_levels_at_gamma_ev": 0.495, "failures": ["It gave no response to a field. Its gap in r²SCAN is under 0.25 eV, which is too narrow for a finite field."], "structure_from_the_learned_potential": {"cubic_cell_side_angstrom": 9.621, "positions_angstrom": {"C": [[7.789, 6.641, 5.867], [3.24, 4.646, 4.123], [4.462, 0.86, 2.872], [0.872, 9.011, 0.047], [5.998, 0.298, 4.728], [0.227, 4.081, 0.14], [1.615, 3.238, 3.139], [0.757, 9.294, 7.139], [5.198, 4.998, 0.429], [3.468, 9.135, 7.096], [4.561, 0.427, 5.161], [4.273, 3.954, 0.57], [3.724, 1.027, 4.079], [4.45, 0.148, 0.573], [8.632, 7.97, 3.86], [4.194, 0.782, 6.598], [4.702, 6.244, 5.886], [5.223, 8.598, 4.854], [2.489, 2.876, 2.135], [0.195, 6.662, 9.607], [6.411, 2.231, 3.093], [3.602, 6.062, 4.771], [4.384, 8.475, 8.166], [5.018, 7.898, 3.558], [2.095, 6.688, 4.824], [8.304, 8.301, 8.515], [7.528, 5.844, 3.509], [3.876, 0.873, 1.637], [3.612, 8.763, 9.484], [5.733, 9.263, 8.214], [6.435, 2.976, 4.403], [2.601, 4.657, 7.954], [4.382, 5.886, 2.515], [4.253, 3.056, 9.025], [0.866, 8.343, 5.997], [7.017, 9.565, 0.867], [2.223, 9.11, 9.04], [5.927, 0.771, 3.205], [5.515, 0.964, 7.381], [7.994, 6.941, 4.426], [7.616, 8.357, 0.231], [7.184, 7.137, 0.574], [6.058, 7.11, 1.464], [2.749, 5.983, 8.138], [1.397, 8.786, 2.772], [7.877, 5.971, 9.505], [9.495, 5.416, 2.091], [7.104, 8.689, 7.467], [3.712, 4.734, 2.753], [7.649, 3.494, 4.802], [2.157, 9.319, 7.739], [3.788, 3.757, 7.676], [5.784, 0.277, 0.031], [4.299, 6.737, 3.595], [0.838, 6.275, 2.645], [8.639, 3.697, 3.799], [6.666, 9.351, 2.342], [8.825, 6.835, 8.506], [8.602, 4.857, 3.108], [0.752, 7.675, 0.693], [1.381, 5.863, 3.848], [9.513, 9.197, 8.458], [3.508, 3.813, 1.756], [5.202, 6.019, 1.41], [1.106, 7.53, 2.029], [5.325, 3.238, 5.177], [2.498, 1.533, 1.447], [5.862, 8.11, 2.431], [1.737, 4.444, 4.076], [9.267, 5.464, 0.636], [6.722, 7.434, 6.686], [5.476, 7.462, 5.849], [1.181, 6.991, 6.03]], "H": [[7.727, 0.75, 0.807], [1.916, 6.601, 8.441], [1.125, 3.981, 0.753], [6.478, 6.7, 7.498], [7.407, 2.221, 2.684], [7.297, 5.667, 5.82], [6.681, 5.311, 3.933], [1.368, 4.131, 5.063], [9.423, 1.77, 9.097], [3.54, 2.249, 9.153], [2.476, 8.912, 2.921], [8.643, 7.844, 2.779], [7.222, 6.307, 2.601], [5.801, 2.754, 2.356], [3.31, 8.495, 6.235], [7.612, 9.237, 2.865], [9.072, 0.554, 8.55], [2.294, 7.674, 4.433], [2.68, 0.739, 4.073], [2.437, 1.758, 0.378], [3.563, 7.89, 0.539]], "N": [[1.369, 2.362, 7.23], [6.634, 4.215, 7.438], [0.276, 1.115, 4.678], [9.363, 4.471, 6.936], [8.267, 1.822, 6.79], [9.309, 1.621, 1.901], [7.175, 2.944, 0.043]], "Si": [[6.742, 4.573, 9.119], [4.419, 6.628, 7.881], [3.04, 2.352, 6.69], [7.004, 0.672, 6.363], [5.833, 2.023, 8.919], [0.109, 2.31, 3.438], [9.316, 6.183, 6.811], [0.264, 1.334, 6.417], [8.821, 2.595, 0.491], [7.973, 3.542, 6.563], [0.413, 9.029, 4.356], [0.938, 3.864, 7.998], [5.179, 4.428, 6.556], [3.668, 2.884, 4.651], [0.968, 0.509, 1.539]]}}, "structure_relaxed_by_dft": {"cubic_cell_side_angstrom": 9.621, "positions_angstrom": {"C": [[7.792, 6.643, 5.817], [3.231, 4.643, 4.144], [4.445, 0.89, 2.867], [0.852, 9.029, 0.053], [5.986, 0.305, 4.716], [0.209, 4.093, 0.166], [1.629, 3.204, 3.181], [0.733, 9.283, 7.154], [5.232, 4.95, 0.468], [3.455, 9.097, 7.09], [4.55, 0.403, 5.154], [4.265, 3.933, 0.584], [3.704, 1.032, 4.087], [4.449, 0.17, 0.577], [8.62, 8.024, 3.845], [4.163, 0.76, 6.6], [4.717, 6.234, 5.874], [5.216, 8.597, 4.85], [2.472, 2.873, 2.147], [0.222, 6.674, 9.57], [6.403, 2.242, 3.087], [3.614, 6.06, 4.781], [4.386, 8.46, 8.164], [5.021, 7.891, 3.558], [2.128, 6.679, 4.835], [8.293, 8.308, 8.5], [7.586, 5.866, 3.449], [3.85, 0.902, 1.633], [3.605, 8.787, 9.482], [5.726, 9.257, 8.203], [6.435, 2.986, 4.401], [2.603, 4.662, 7.989], [4.366, 5.882, 2.512], [4.248, 3.046, 9.027], [0.85, 8.324, 5.999], [7.014, 9.57, 0.866], [2.203, 9.112, 9.04], [5.923, 0.783, 3.199], [5.483, 0.953, 7.38], [8.015, 6.953, 4.386], [7.602, 8.36, 0.212], [7.174, 7.14, 0.566], [6.047, 7.11, 1.458], [2.77, 5.984, 8.191], [1.392, 8.792, 2.774], [7.888, 5.984, 9.494], [9.511, 5.46, 2.08], [7.111, 8.696, 7.456], [3.658, 4.747, 2.749], [7.637, 3.539, 4.78], [2.135, 9.267, 7.73], [3.778, 3.756, 7.682], [5.78, 0.261, 0.021], [4.305, 6.727, 3.6], [0.897, 6.26, 2.648], [8.639, 3.704, 3.773], [6.66, 9.36, 2.333], [8.818, 6.843, 8.485], [8.649, 4.859, 3.077], [0.737, 7.688, 0.686], [1.333, 5.849, 3.896], [9.494, 9.217, 8.469], [3.463, 3.831, 1.745], [5.208, 5.999, 1.422], [1.098, 7.536, 2.025], [5.329, 3.207, 5.211], [2.477, 1.546, 1.443], [5.862, 8.104, 2.432], [1.734, 4.431, 4.12], [9.277, 5.491, 0.618], [6.736, 7.434, 6.664], [5.477, 7.451, 5.845], [1.239, 6.983, 6.035]], "H": [[7.732, 0.751, 0.808], [1.918, 6.592, 8.474], [1.126, 3.962, 0.757], [6.518, 6.696, 7.473], [7.397, 2.224, 2.672], [7.302, 5.672, 5.772], [6.732, 5.31, 3.845], [1.368, 4.087, 5.101], [9.505, 1.772, 9.163], [3.556, 2.215, 9.159], [2.47, 8.903, 2.939], [8.682, 7.917, 2.759], [7.315, 6.327, 2.529], [5.791, 2.777, 2.351], [3.315, 8.447, 6.231], [7.612, 9.268, 2.852], [9.047, 0.575, 8.573], [2.311, 7.669, 4.429], [2.659, 0.738, 4.065], [2.389, 1.789, 0.374], [3.56, 7.93, 0.564]], "N": [[1.374, 2.351, 7.267], [6.636, 4.212, 7.432], [0.267, 1.123, 4.716], [9.371, 4.475, 6.927], [8.249, 1.834, 6.808], [9.281, 1.606, 1.932], [7.19, 2.924, 0.011]], "Si": [[6.74, 4.577, 9.106], [4.486, 6.579, 8.001], [3.03, 2.342, 6.7], [6.986, 0.693, 6.358], [5.833, 2.034, 8.895], [0.098, 2.296, 3.466], [9.336, 6.204, 6.777], [0.25, 1.33, 6.45], [8.822, 2.592, 0.518], [7.97, 3.556, 6.539], [0.427, 9.034, 4.371], [0.929, 3.868, 8.012], [5.175, 4.436, 6.556], [3.679, 2.874, 4.658], [0.952, 0.509, 1.555]]}}, "run_times": ["melt and quenches on learned NEPs in LAMMPS, and an anneal on PET-MAD-S 1.6, 6 runs (112 to 116 atoms): 5,697 to 7,984 s each on 4 vCPUs (AMD EPYC).", "r²SCAN+rVV10 relaxation in VASP, 6 runs (112 to 116 atoms): 279 to 525 s each on 16 vCPUs (AMD EPYC, Intel Xeon).", "r²SCAN response to a field in VASP, 2 runs (116 atoms): 857 to 1,198 s each on 16 vCPUs (AMD EPYC, Intel Xeon).", "r²SCAN+rVV10 force constants in VASP, 2 runs (116 atoms): 502 to 537 s each on 16 vCPUs (AMD EPYC, Intel Xeon).", "r²SCAN+rVV10 elastic constants in VASP, 6 runs (112 to 116 atoms): 499 to 733 s each on 16 vCPUs (AMD EPYC, Intel Xeon).", "HSE06 levels in VASP, 4 runs (116 atoms): 50 to 87 s each on 16 vCPUs (AMD EPYC, Intel Xeon).", "r²SCAN optical spectrum in VASP, 4 runs (116 atoms): 182 to 810 s each on 16 vCPUs (AMD EPYC, Intel Xeon).", "r²SCAN response to a field in VASP, with no result, 2 runs: 41 to 63 s each on 16 vCPUs (AMD EPYC)."]}